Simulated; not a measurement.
{"formula": "La4Bi2S9", "space_group": "Pnma", "property": "point defect", "of": {"defect": "interstitial S"}, "method": {"name": "r²SCAN+rVV10 supercell at one k-point, searched from several starting structures in PBEsol, corrected for its size, and set against HSE06's band edges", "program": "VASP 6.6.1, with our DFT code for the band edges and the permittivity, and pydefect 0.10.1 for the correction"}, "notes": ["Charges from 0 to −2 were calculated, in a supercell of 180 atoms whose images lie 12.1 Å apart. There, at one mean-value k-point, away from Γ, VASP relaxed nine defect structures with PBEsol, and then, with r²SCAN+rVV10, the best at each charge that the defect held. A relaxation stops, often at its first step in the second functional, once it is predicted to gain under 4 meV more in the first or 8 meV in the second, and that gain is counted. One that runs out of steps may have up to 50 meV left. The size correction (after Kumagai and Oba) uses a static permittivity of 23 to 30 by axis."], "caution": "Some of these results are doubtful; see the notes after them.", "values": {"host_band_gap_eV": 1.71, "stable_charges": [0, -2], "further_charges_may_be_stable": true, "transition_levels": [{"charges": "0/-2", "above_valence_band_eV": 1.69, "below_conduction_band_eV": 0.02}], "formation_energy_with_fermi_level_at_valence_band_top_eV": {"0": 1.5, "-1": 3.73, "-2": 4.88}, "formation_energy_with_fermi_level_in_mid_gap_eV": 1.5, "growth_for_these_energies": {"favours_the_defect": "most", "chemical_potentials_from_elements_at_0_K_eV": {"S": -0.41}, "in_equilibrium_with": ["the phases into which the crystal would decompose, in its place", "solid La₂S₃ from the Materials Project", "solid LaS₂ from the Materials Project"]}, "opposite_growth": {"chemical_potentials_from_elements_at_0_K_eV": {"S": -0.79}, "in_equilibrium_with": ["the phases into which the crystal would decompose, in its place", "elemental Bi", "solid La₂S₃ from the Materials Project", "solid LaBiS₃ (structure by analogy)"], "adds_to_formation_energy_eV": 0.38}}, "structure": {"cell": {"a": 28.467, "b": 4.025, "c": 12.907}, "sites": [["La", "4c", 0.0509, 0.25, 0.2444], ["La", "4c", 0.1866, 0.25, 0.1124], ["La", "4c", 0.3075, 0.25, 0.9319], ["La", "4c", 0.3206, 0.25, 0.2674], ["Bi", "4c", 0.0606, 0.25, 0.5742], ["Bi", "4c", 0.4344, 0.25, 0.4445], ["S", "4c", 0.1341, 0.25, 0.9013], ["S", "4c", 0.1453, 0.25, 0.322], ["S", "4c", 0.1574, 0.25, 0.598], ["S", "4c", 0.2558, 0.25, 0.7358], ["S", "4c", 0.2687, 0.25, 0.469], ["S", "4c", 0.3881, 0.25, 0.6286], ["S", "4c", 0.4396, 0.25, 0.2115], ["S", "4c", 0.4602, 0.25, 0.9049], ["S", "4c", 0.4987, 0.25, 0.6119]], "relaxed_in": "r²SCAN+rVV10", "starting_structure": "a calculated one from the Materials Project"}, "ground_state": {"method": "r²SCAN+rVV10", "program": "our DFT code", "energy_above_hull_meV_per_atom": 13, "magnetic_order": "none"}, "notes_on_the_results": {"notes": ["Aligned by the mean electrostatic potential, HSE06's valence-band top lies 0.32 eV below r²SCAN+rVV10's, and its conduction-band bottom 0.12 eV above r²SCAN+rVV10's, whose gap is 1.27 eV with the supercell's settings. These values leave out spin–orbit coupling, which narrows the ground state's gap by 0.03 eV. Unless it is said below, a deep level stays put while those edges move, so its depth changes by that edge's shift.", "The level (0/−2) takes more than one electron at once (negative U), and there the charge −1 lies 0.54 eV higher.", "At a charge of −2, it has 2 Bi at 2.63 Å, 2 La at 2.72 to 2.97 Å and 4 S at 2.87 to 3.18 Å. At a charge of 0, it has 1 S at 2.13 Å, and one S atom has moved 0.8 Å away from it.", "These energies put the crystal 13 meV per atom above its competing phases of other formulas, which is within the functional's error, so it is taken as level with them, which narrows the chemical potentials' range or fixes them. From its element at 0 K, whatever else that would form, it costs 0.41 eV less.", "Much of the conduction-band bottom lies on La, whose 4f levels r²SCAN+rVV10 misplaces, so the defect's levels are less sure than usual. No run was made at a positive charge, since the search stops where PBEsol shows no level of the defect's own for more holes, so such a state isn't ruled out. That near the conduction-band bottom, and at so high a charge, (0/−2) may not lie in the gap at all, given the error of the correction for the cell's size. Not every starting structure settled in the search for a distortion that traps a hole at a charge of −2, so a lower state at a charge of −1 may have been missed.", "These further numbers aren't settled. At a charge of −1 the search for a trapped hole found one that is bound by 0.95 eV, but its level reached the gap's other edge, where this method can't follow it. The distortion that traps the hole costs 0.46 eV, so that its light would peak at 0.30 eV.", "The level (0/−2) lies inside r²SCAN's own conduction band, and would leave the gap if it moved with that edge to HSE06's. Only its likeliest places were calculated, so a lower one may have been missed. Only the nearest neighbours are listed, so longer bonds may be left out.", "The remaining notes are on the crystal's structure and ground state.", "Spin–orbit coupling narrows the gap in r²SCAN+rVV10 little, if at all. In our tests on such compounds of Pb, Bi or Po, that gap was typically 20 to 30% narrower than HSE06's, which may itself be too wide."], "on_the_method": {"known_error": "This sort of defect wasn't checked systematically, but donors' levels deeper than 0.1 eV were 0.4 eV from measured ones on average, and anion vacancies' 0.6 eV; formation energies were 0.5 eV off for Schottky and Frenkel pairs, nearly all in halides, and a like calculation of neutral oxygen vacancies was 0.8 eV off."}}, "run_times": {"this_property": ["Our DFT code, r²SCAN single point, 2 runs (60 atoms): 23 s (10 k-points) and 47 s (28 k-points) on 16 vCPUs (AMD EPYC).", "Our DFT code, r²SCAN single point with band energies, 2 runs (60 atoms, 10 k-points): 35 s (bands at 9 k-points) and 99 s (bands at 40 k-points) on 16 vCPUs (AMD EPYC).", "Our DFT code, HSE06 single point (60 atoms, 6 k-points): 12 min on 32 vCPUs (AMD EPYC).", "Our DFT code, r²SCAN single point with band energies (60 atoms, 21 k-points, bands at 4 k-points): 21 s on 16 vCPUs (AMD EPYC).", "Our DFT code, r²SCAN DFPT Γ-point phonons, permittivity and Born charges with their ground state (60 atoms, 16 k-points, further k-points of its own for the field's response): 15 min on 16 vCPUs (AMD EPYC).", "pydefect, finite-size charge corrections, 15 runs: 2 to 8 s each on 4 vCPUs, summing to 64 s.", "Its runs, timed or not, include those on the perfect crystal, and any on an element, but not those behind its hull of competing phases."]}}